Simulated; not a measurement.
{"material": "amorphous Si₇₃Ti₁₇B₁₀ oxide", "family": "silicate glasses and oxynitrides", "design": {"base": "Si", "second": "Ti", "second_percent": 17, "third": "B", "third_percent": 10, "fourth": null, "fourth_percent": 0, "nitrogen": 0}, "nominal_atomic_percent": {"B": 3.39, "O": 66.1, "Si": 24.75, "Ti": 5.76}, "method": "One cell of this glass, which learned potentials quenched from the melt and DFT then relaxed. One cell's values scatter about the glass's. Springs kept the hot anions from pairing. So fast a quench leaves more disorder than a real glass has, and the composition may really crystallise or unmix. VASP then calculated the cells in r²SCAN+rVV10 at one k-point, without spin. A cell counts as relaxed if no force is over 0.15 eV/Å. A learned potential proposes how the ions follow a strain or a field, and directions in which it slides are pinned. That can leave one cell's modulus a fifth too high. The moduli are Voigt's averages, an upper bound. Neighbours are counted within 1.32 times the cation's usual distance to its three nearest anions, and their means are over the cations. The mean bond length averages each kind of bond's median. The formation energy is from the elements' crystals and molecules, whose runs had their own cutoff and k-meshes, with no correction. The electrons' responses are plain r²SCAN's. The spectrum is of independent electrons on a finer mesh, with the empty bands raised by HSE06's shift. Tauc's line is fitted where α is 30,000 to 200,000 per cm, and no gap is given where it ends well below the cells' lowest transitions. The index is at 633 nm, from ε∞ in a finite field, with that spectrum's dispersion.", "check_against_measurements": {"summary": "Against measurements on dense films and bulk glasses of oxides and oxynitrides, this method's mean error, and its root-mean-square error in a change, were: density 1% low and 5% (45 cases); Young's modulus 18% low and 21% (29 cases); index 1% high and 3% (34 cases); dielectric constant κ 3% low and 37% (76 cases); Tauc gap 13% low and 23% (31 cases, and 1 with no value). Over amorphous materials of all sorts, they were 1% high and 2% for 50 bond lengths, and 1% high and 13% for 53 coordination numbers. No formation energy or thermal conductivity was compared.", "properties": {"density": {"bar": "met", "least_change_taken_as_resolved": "12%"}, "Young's modulus": {"bar": "missed, with an error in a change of 21% (23% among films), against a bar of 11% and 64% for predicting no change", "least_change_taken_as_resolved": "26%"}, "refractive index": {"bar": "missed, with an error in a change of 4.1% among films, against a bar of 3.5% and 19% for predicting no change", "least_change_taken_as_resolved": "7%"}, "dielectric constant κ": {"bar": "missed, with an error in a change of 37% (45% among films), against a bar of 15% and 90% for predicting no change", "least_change_taken_as_resolved": "57%"}, "Tauc gap": {"bar": "missed, with an error in a change of 23%, against a bar of 9% and 39% for predicting no change", "least_change_taken_as_resolved": "26%"}, "mean bond length": {"bar": "missed, with an error in a change of 2.7% among films, against a bar of 2% and 22% for predicting no change", "least_change_taken_as_resolved": "4%"}, "mean coordination number": {"bar": "missed, with an error in a change of 13% (15% among films), against a bar of 10% and 69% for predicting no change", "least_change_taken_as_resolved": "17%"}}}, "atoms_in_the_cell": {"B": 2, "O": 65, "Si": 25, "Ti": 6}, "density_g_per_cm3": 2.296, "youngs_modulus_gpa": 53.941, "mean_coordination": 3.939, "mean_bond_length_angstrom": 1.644, "formation_energy_ev_per_atom": -2.99, "bulk_modulus_gpa": 32.769, "shear_modulus_gpa": 22.005, "failures": [], "structure_from_the_learned_potential": {"cubic_cell_side_angstrom": 11.392, "positions_angstrom": {"B": [[9.188, 8.352, 4.39], [3.557, 2.924, 3.132]], "O": [[3.581, 11.204, 10.82], [8.848, 5.31, 4.651], [4.698, 1.253, 8.882], [8.364, 3.052, 9.131], [2.968, 8.12, 7.623], [4.738, 10.459, 3.472], [5.943, 4.097, 0.951], [10.492, 9.708, 8.319], [11.233, 2.863, 5.558], [8.301, 9.928, 11.321], [2.818, 7.638, 10.218], [0.719, 5.248, 10.633], [6.83, 3.61, 5.032], [8.157, 8.311, 8.814], [1.504, 2.978, 9.278], [4.157, 1.692, 6.398], [0.701, 9.441, 3.366], [6.973, 10.581, 4.781], [9.719, 6.244, 0.099], [3.679, 10.675, 7.528], [8.569, 1.69, 4.733], [5.239, 7.902, 4.163], [1.261, 10.081, 6.953], [2.986, 5.641, 8.631], [8.204, 1.179, 11.042], [10.234, 7.517, 4.67], [1.328, 1.14, 11.167], [3.096, 8.523, 2.821], [8.333, 10.991, 8.999], [2.07, 10.581, 1.468], [4.301, 3.748, 3.968], [11.023, 5.445, 6.32], [11.22, 7.47, 9.78], [7.892, 7.988, 4.557], [7.744, 3.048, 2.627], [2.668, 2.132, 3.863], [8.299, 4.514, 7.004], [7.202, 7.205, 11.275], [0.086, 5.075, 4.047], [1.283, 10.009, 10.421], [7.113, 10.747, 2.242], [6.113, 11.046, 10.444], [6.123, 11.336, 7.106], [3.231, 9.309, 5.314], [6.537, 6.122, 5.741], [8.408, 9.885, 6.743], [10.531, 0.287, 6.615], [3.656, 2.874, 1.803], [10.534, 2.295, 10.361], [8.748, 8.009, 1.841], [9.916, 5.185, 9.081], [11.066, 0.427, 3.922], [5.121, 7.334, 9.008], [7.88, 5.56, 1.836], [7.295, 5.508, 9.132], [10.242, 10.602, 1.754], [2.077, 4.144, 5.867], [3.619, 4.139, 10.971], [8.556, 3.637, 0.247], [0.509, 0.614, 8.728], [6.097, 1.37, 3.715], [5.122, 1.918, 11.321], [6.146, 8.708, 6.418], [9.478, 9.614, 3.901], [1.128, 8.12, 1.102]], "Si": [[0.53, 4.325, 5.483], [3.518, 7.181, 8.825], [4.092, 9.046, 3.971], [8.947, 2.517, 10.548], [6.886, 10.167, 6.31], [2.779, 9.526, 6.849], [8.884, 9.655, 8.27], [6.2, 11.151, 3.504], [10.803, 10.387, 3.262], [10.705, 6.0, 10.237], [4.596, 3.3, 0.557], [4.654, 0.56, 7.431], [4.858, 0.66, 10.373], [2.063, 11.108, 11.335], [7.714, 11.156, 10.462], [0.047, 10.865, 7.68], [0.586, 1.761, 9.861], [7.608, 4.899, 5.608], [10.328, 5.922, 4.888], [6.45, 7.648, 5.208], [8.406, 6.756, 0.89], [7.304, 2.421, 4.037], [8.495, 4.571, 8.589], [1.761, 9.149, 2.18], [7.501, 4.054, 1.406]], "Ti": [[10.291, 1.379, 5.228], [3.367, 2.949, 5.324], [2.226, 4.533, 9.874], [6.866, 7.198, 9.511], [8.59, 9.811, 1.678], [1.195, 8.238, 10.691]]}}, "structure_relaxed_by_dft": {"cubic_cell_side_angstrom": 11.405, "positions_angstrom": {"B": [[9.195, 8.39, 4.432], [3.615, 3.093, 3.228]], "O": [[3.567, 11.069, 10.766], [8.876, 5.336, 4.664], [4.696, 1.231, 8.935], [8.37, 3.032, 9.13], [2.98, 8.142, 7.636], [4.74, 10.468, 3.464], [6.037, 4.023, 0.768], [10.492, 9.73, 8.333], [11.218, 2.878, 5.582], [8.321, 9.927, 11.341], [2.815, 7.64, 10.231], [0.717, 5.245, 10.63], [6.871, 3.62, 4.997], [8.174, 8.295, 8.822], [1.528, 2.983, 9.239], [4.184, 1.722, 6.441], [0.696, 9.441, 3.359], [6.955, 10.611, 4.799], [9.718, 6.278, 0.066], [3.639, 10.717, 7.508], [8.585, 1.672, 4.691], [5.246, 7.911, 4.149], [1.24, 10.052, 6.918], [2.992, 5.648, 8.62], [8.238, 1.173, 11.05], [10.239, 7.56, 4.755], [1.387, 1.118, 11.113], [3.093, 8.531, 2.809], [8.305, 10.977, 9.013], [2.047, 10.568, 1.436], [4.303, 3.883, 4.146], [10.995, 5.457, 6.392], [11.233, 7.448, 9.735], [7.893, 8.025, 4.558], [7.74, 3.031, 2.579], [2.721, 2.242, 3.9], [8.281, 4.521, 7.011], [7.193, 7.236, 11.294], [0.113, 5.123, 4.123], [1.216, 9.979, 10.417], [7.133, 10.768, 2.257], [6.12, 11.071, 10.518], [6.112, 11.338, 7.138], [3.244, 9.307, 5.31], [6.55, 6.133, 5.73], [8.401, 9.889, 6.751], [10.529, 0.273, 6.601], [3.75, 3.14, 1.906], [10.578, 2.242, 10.299], [8.764, 8.008, 1.858], [9.923, 5.153, 9.086], [11.113, 0.437, 3.926], [5.127, 7.34, 9.018], [7.886, 5.541, 1.79], [7.31, 5.504, 9.172], [10.248, 10.612, 1.768], [2.04, 4.153, 5.99], [3.622, 4.142, 10.959], [8.678, 3.62, 0.234], [0.572, 0.598, 8.672], [6.092, 1.382, 3.711], [4.921, 1.832, 0.034], [6.138, 8.714, 6.42], [9.497, 9.648, 3.933], [1.113, 8.099, 1.096]], "Si": [[0.503, 4.344, 5.558], [3.521, 7.192, 8.835], [4.093, 9.052, 3.959], [9.001, 2.492, 10.529], [6.876, 10.179, 6.324], [2.776, 9.534, 6.838], [8.882, 9.654, 8.278], [6.198, 11.172, 3.508], [10.819, 10.405, 3.274], [10.71, 5.99, 10.226], [4.599, 3.318, 0.553], [4.651, 0.563, 7.467], [4.816, 0.606, 10.42], [2.05, 11.062, 11.303], [7.722, 11.161, 10.492], [0.046, 10.857, 7.656], [0.633, 1.742, 9.811], [7.622, 4.911, 5.6], [10.345, 5.962, 4.944], [6.454, 7.663, 5.202], [8.408, 6.771, 0.881], [7.321, 2.421, 4.005], [8.492, 4.558, 8.596], [1.748, 9.139, 2.166], [7.559, 4.027, 1.337]], "Ti": [[10.301, 1.379, 5.22], [3.348, 2.995, 5.42], [2.232, 4.538, 9.863], [6.873, 7.198, 9.528], [8.598, 9.817, 1.688], [1.171, 8.208, 10.692]]}}, "run_times": ["melt and quench on the learned potential PET-MAD-S 1.6 (with VASP's single points, to correct its pressure), 6 runs (97 to 103 atoms): 7,394 to 7,955 s each on 4 vCPUs (AMD EPYC, Intel Xeon).", "r²SCAN+rVV10 relaxation in VASP, 6 runs (97 to 103 atoms): 425 to 1,317 s each on 16 vCPUs (AMD EPYC).", "r²SCAN response to a field in VASP, 4 runs (97 to 103 atoms): 1,004 to 1,647 s each on 16 vCPUs (AMD EPYC, Intel Xeon).", "r²SCAN+rVV10 force constants in VASP, 4 runs (97 to 103 atoms): 687 to 1,005 s each on 16 vCPUs (AMD EPYC).", "r²SCAN+rVV10 elastic constants in VASP, 6 runs (97 to 103 atoms): 813 to 1,716 s each on 16 vCPUs (AMD EPYC, Intel Xeon).", "HSE06 levels in VASP, 4 runs (97 to 103 atoms): 143 to 294 s each on 16 vCPUs (AMD EPYC, Intel Xeon).", "r²SCAN optical spectrum in VASP, 4 runs (97 to 103 atoms): 416 to 767 s each on 16 vCPUs (AMD EPYC, Intel Xeon).", "r²SCAN response to a field in VASP (again, by damped steps, as the Born charges had missed their sum rule), 3 runs (97 to 103 atoms): 2,456 to 3,019 s each on 16 vCPUs (AMD EPYC)."]}